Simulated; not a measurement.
{"formula": "Zr2Mn3Ni4", "space_group": "C2/m", "property": "magnetic ground state among collinear orders", "method": {"name": "r²SCAN", "program": "dft", "known_error": "On metals of V to Ni other than oxides and halides in our tests, it told rightly whether a magnet has a net moment or is an antiferromagnet in 82 of 96, made strong magnets' net moments 14% too large on average, and gave moments to 13 of 22 that have no magnetic order. Its competing phases and elements may have used any of our builds. Put on one zero, their energies agreed within 0.13 meV per atom in nine of ten, but about one magnetic run in fifty ended in another state."}, "notes": ["The moments are spins alone, and a site's is that within a sphere whose radius is about 0.4 of its atom's shortest bond.", "A label such as Mn1 counts that element's sites, in the structure's order.", "Plain r²SCAN's moments in the antiferromagnetic metals that we tested were about right where the measured ones are large, but 1 to 2 μB too high where those are about 2 μB or less. Plain r²SCAN also gives moments, small or large, to many metals that have no magnetic order.", "r²SCAN's large moments on Mn made several metals' volumes over 5% too large in our tests."], "caution": "Some of these results are doubtful; see the notes after them.", "structure": {"cell": {"a": 4.798, "b": 8.566, "c": 6.395, "beta": 108.03}, "sites": [["Zr", "4i", 0.3728, 0, 0.7123], ["Mn", "2a", 0, 0, 0], ["Mn", "4e", 0.25, 0.25, 0], ["Ni", "8j", 0.137, 0.1673, 0.3425]], "relaxed_in": "r²SCAN", "starting_structure": "a calculated one, made by putting other elements into a structure from the Materials Project or the Crystallography Open Database and relaxing it with the learned potential PET-OMat"}, "values": {"magnetic_order": "antiferromagnetic", "kind_of_order_is_decided_in_this_method": false, "net_moment_μB_per_formula_unit": 0.0, "site_moments_μB": {"Zr": [0.04, -0.04], "Mn1": [3.06, -3.06], "Mn2": [3.11, -3.11], "Ni": [0.22, -0.22, 0.05, -0.05]}, "list_of_orders": [{"order": "spins opposed in all of the Mn2–Mn2 pairs at 2.47 Å, half of the Mn1–Mn2 pairs at 2.50 Å, all of the Mn2–Mn2 pairs at 4.35 Å and all at 5.94 Å", "energy_meV_per_magnetic_atom": -81}, {"order": "spins opposed in all of the Mn2–Mn2 pairs at 2.47 Å, half of the Mn1–Mn2 pairs at 2.50 Å, all of the Mn2–Mn2 pairs at 4.35 Å and none at 5.94 Å", "energy_meV_per_magnetic_atom": -80}, {"order": "the ground state's order (spins opposed in all of the Mn2–Mn2 pairs at 2.47 Å, half of the Mn1–Mn2 pairs at 2.50 Å, none of the Mn2–Mn2 pairs at 4.35 Å and none at 5.94 Å)", "energy_meV_per_magnetic_atom": -73}, {"order": "parallel spins", "energy_meV_per_magnetic_atom": 0}]}, "ground_state": {"method": "r²SCAN", "program": "dft", "energy_above_hull_meV_per_atom": 71}, "notes_on_the_results": {"notes": ["By their coarse meshes of k-points, the list's energies can be several meV off.", "The magnetic order is undecided, since the lowest states are too close to rank with confidence. One of them has a net moment of 3.2 μB per formula unit, and the values are for another. Spins are opposed in all of the Mn2–Mn2 pairs at 2.40 Å and in half of the Mn1–Mn2 pairs at 2.45 Å.", "This is the lowest state found from 13 collinear starts. The list's distances and energies, per Mn, are from rougher runs with fewer k-points, on the structure relaxed from parallel spins. With the two compared states relaxed and with the full k-points, this state lies 146 meV per Mn below parallel spins. The order that is lowest in the list ends 3.6 meV per Mn above this one. The list leaves out further states, from −73 up.", "By our own fit to the orders' energies, the couplings compete. So a non-collinear order, which this search leaves out, may be lower.", "In its magnetic order, a distortion shifts atoms by up to 0.09 Å, which is averaged out in the structure that is given."]}}